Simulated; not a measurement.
{"formula": "Cd3BeS4", "space_group": "I-42m", "property": "barrier to an ion's migration", "of": {"ion": "Be", "charge": 2, "mechanism": "vacancy", "path": "the easiest"}, "method": {"name": "r²SCAN in a supercell, on paths from nudged elastic bands in the learned potential PET-MAD", "program": "The DFT code, with UPET 0.3.1 and ASE 3.30 for the paths", "known_error": "For doubly charged ions in crystals without moments we have compared only four barriers with measurements, which plain r²SCAN missed by 0.1 to 0.3 eV, three of them too low."}, "notes": ["The barrier is the least energy, above the lowest form of one isolated vacancy, at which the hops that were found join into an endless path. The energy to make the vacancy, its binding to other defects, and zero-point motion are left out.", "The potential's own figures and the size corrections come from structures that the learned potential PET-MAD relaxed and DFT didn't. The potential was trained on r²SCAN, and has no notion of charge.", "Each energy has its own size correction, for the strain between the defect and its periodic copies, which the potential finds in a cell of 320 atoms. By a sum over point charges, the charge's interaction with its copies makes the barrier too high by about 1.9 eV divided by the static permittivity, which wasn't calculated.", "The search follows a limited number of forms and hops, and can miss a lower path.", "Fixed settings of the search for hops, unless a run says otherwise: BFGS relaxes the defect's forms to 0.015 eV/Å or for 150 steps, whichever comes first. Each hop is first relaxed halfway along, in up to 5 of the roomiest ways past the atoms in between. Only hops that may bear on a barrier, and a few more, get a band, by one of those ways. Another way gets one only if its middle lies below that band's top, so a lower way can be missed. A band starts with 5 to 9 images between its ends, and has springs of 1 eV/Å² and the improved tangent. FIRE moves it to 0.3 eV/Å or for 25 steps, and then, with its top image climbing and looser limits for the others, to 0.04 eV/Å or for 80 steps. A band that passes a resting place is split there. A top image that hasn't settled is then moved on its own, by BFGS. A hop is given up if its ends relax to other places, if over 0.12 eV/Å is left on its top image, or if an atom jumps over 2.2 Å between images. In a larger cell BFGS relaxes each form and saddle to 0.01 eV/Å or for 110 steps, with a saddle kept from moving along its unstable mode, or along its band if none is found. It counts as lost there if its fastest atom's distance to one of its 4 nearest neighbours changes by over 0.3 Å. Any band still running 120 minutes into the search is stopped, and so is any relaxation at 180 minutes.", "Fixed settings of the denser bands in PET-MAD: up to 12 hops that still have no saddle, and may decide the easiest path or the barrier that was asked for, get such bands from two starts, and keep the lower. Those have 7 to 35 images between their ends, whatever number the run has set, and springs of 5 eV/Å². FIRE moves them whole for up to 250 steps, and only then do their top images climb, by BFGS. They are given up 220 minutes into the search, and in this potential the search's other two limits on time are 180 minutes longer than usual.", "Fixed settings of DFT's correction of a hop: it takes up to 10 quasi-Newton steps, which start from the potential's force constants and move no atom over 0.2 Å. They end once the next is predicted to change the energy by under 0.02 eV, or 0.06 after the last that is allowed, and that change is added. A saddle whose first forces reach 0.15 eV/Å (rms) is also tested by a step off it, if any step is left.", "The remaining notes are on the crystal's structure and ground state.", "The gap in r²SCAN is typically 20 to 30% too narrow, by our tests."], "caution": "Some of these results are doubtful; see the notes after them.", "values": {"barrier_by_its_own_sites_alone_eV": 1.79, "path_crosses_the_crystal": "in the ab plane", "hops_calculated_in_DFT": [{"between": "two Be sites", "length_Å": 5.63, "direction": "along a", "saddle_above_the_lowest_form_eV": 1.79}], "neighbours_of_the_moving_ion": {"at_the_limiting_saddle": "3 S at 2.04 to 2.30 Å, 1 more S at 2.81 Å and 2 Cd at 2.98 Å", "nearest_other_atom_there": "Cd at 3.65 Å", "nearest_S_there_had_they_not_moved": "1.92 to 2.97 Å", "nearest_S_when_it_is_on_its_lattice_site": "4 at 2.14 Å"}, "size_correction_in_the_barrier_eV": -0.26, "by_the_learned_potential_alone": {"barrier_by_its_own_sites_alone_eV": 1.88, "energies_along_the_limiting_hop_without_size_correction_eV": [0.0, 0.13, 0.65, 1.98, 2.06, 2.0, 2.07, 2.14, 1.43, 0.34, 0.0], "limiting_hop_bows_by_Å": 0.7}}, "structure": {"cell": {"a": 5.634, "c": 11.119}, "sites": [["Cd", "2a", 0, 0, 0], ["Cd", "4d", 0, 0.5, 0.25], ["Be", "2b", 0, 0, 0.5], ["S", "8i", 0.2186, 0.2186, 0.3887]], "relaxed_in": "r²SCAN", "starting_structure": "a calculated one from the Alexandria database"}, "ground_state": {"method": "r²SCAN", "program": "dft", "energy_above_hull_meV_per_atom": 32, "magnetic_order": "none"}, "notes_on_the_results": {"notes": ["Only hops between Be's own sites were tried, and the limiting one is 5.63 Å long, while Cd, which has the same charge, lies 3.96 Å from them. A path by way of its sites may be lower, so this needn't be Be's real barrier. In three zinc-blende alloys, an ion's barrier by such long hops was 1.7 to 2.3 times that by short ones, at a composition where it had most of the sites.", "The supercell has 64 atoms and repeats every 11.3 Å, with the crystal's lattice held. The vacancy is made by removing Be²⁺, against a uniform background charge, so no polaron goes with it.", "For the vacancy, DFT's energy is that of a structure which the potential relaxed and DFT didn't, since DFT's forces on it were already small.", "In the potential, and before any correction for the cell's size, the limiting hop has a resting place on the way, 0.15 eV below the saddle.", "On the potential's vacancy and saddle, r²SCAN found forces of 0.06 eV/Å (rms). Relaxing the saddle in r²SCAN moved atoms by up to 0.10 Å. That took 1 step for the saddle.", "Of 3 candidate hops, the potential has a finished band for each. With no correction for the cell's size, it has the limiting hop's top at 2.14 eV. The lowest hops that this calculation left to the potential are one of 7.97 Å along ⟨110⟩, with its top at 3.67 eV; one of 6.84 Å along ⟨111⟩, at 3.77 eV.", "The limiting hop has another hump, at 2.06 eV in the potential, which DFT didn't calculate, so the barrier may be higher.", "Joining hops into one network in all three directions takes 3.61 eV, by a calculation that rests partly on structures which only the potential relaxed. The 3.61 eV is by Be's own sites alone, and a path by way of Cd's may be lower.", "In the supercell the potential has 2.14 eV for the saddle that limits its own easiest path, and on the same structures, with no atom moved, a second potential, PET-OMat, has 2.06 eV."]}, "run_times": {"this_property": ["The learned potential PET-MAD, relaxations and nudged elastic bands for a vacancy's hops, then single points of the smaller cell in PET-OMat (63 atoms, at least 3 paths, minima and saddles relaxed again with 319 atoms): 19 min on 16 vCPUs (AMD EPYC).", "The learned potential PET-MAD, finite-difference Hessian to precondition DFT's steps, 2 runs (63 atoms): 40 to 52 s each on 4 vCPUs.", "r²SCAN single point, 3 runs (63 atoms, 1 k-point, charged cell): 17 to 34 s each on 4 vCPUs, summing to 68 s.", "Together these used 5.3 vCPU-hours."]}}